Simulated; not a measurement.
{"formula": "Zr3TiO8", "space_group": "I-42m", "property": "point defect", "of": {"defect": "Ti vacancy"}, "method": {"name": "r²SCAN supercell at one k-point, searched from several starting structures in PBEsol, corrected for its size, and set against HSE06's band edges", "program": "VASP 6.6.1, with our DFT code for the band edges and the permittivity, and pydefect 0.10.1 for the correction", "known_error": "This sort of defect wasn't checked systematically, but donors' levels deeper than 0.1 eV were 0.4 eV from measured ones on average, and anion vacancies' 0.6 eV; formation energies were 0.5 eV off for Schottky and Frenkel pairs, nearly all in halides, and a like calculation of neutral oxygen vacancies was 0.8 eV off."}, "notes": ["Charges from +4 to −4 were calculated, in a supercell of 60 atoms whose images lie 9.5 Å apart. There, at one mean-value k-point, away from Γ, VASP relaxed 59 defect structures with PBEsol, and then, with r²SCAN, the best at each charge that the defect held. A relaxation stops, often at its first step in the second functional, once it is predicted to gain under 4 meV more in the first or 8 meV in the second, and that gain is counted. One that runs out of steps may have up to 50 meV left. The size correction (after Kumagai and Oba) uses a static permittivity of 18 to 49 by axis.", "At a charge of −2 or above, the vacancy's holes can bond the anions around it in many ways. So further starting structures brought those anions together, or moved one towards the empty site. The most promising new structures, if any, were also relaxed in r²SCAN, and count where it finds them clearly lower. A still lower one isn't ruled out.", "Each charge's spin was chosen at a k-point that splits degenerate levels, and in PBEsol unless another came close there, so a higher one may be the true one. Only the nearest neighbours are listed, so longer bonds may be left out.", "The remaining notes are on the crystal's structure and ground state.", "In a wide-gap oxide of Ti, V, Nb, Ta, Mo or W, the gap in r²SCAN is typically 0 to 15% below the measured edge of absorption, by our tests."], "caution": "Some of these results are doubtful; see the notes after them.", "values": {"stable_charges": null, "transition_levels": null, "formation_energy_with_fermi_level_at_valence_band_top_eV": null, "formation_energy_with_fermi_level_in_mid_gap_eV": null}, "structure": {"cell": {"a": 5.041, "c": 10.462}, "sites": [["Zr", "2a", 0, 0, 0], ["Zr", "4d", 0, 0.5, 0.25], ["Ti", "2b", 0, 0, 0.5], ["O", "8i", 0.2073, 0.2073, 0.1572], ["O", "8i", 0.2222, 0.2222, 0.4085]], "relaxed_in": "r²SCAN", "starting_structure": "a calculated one from the Materials Project"}, "ground_state": {"method": "r²SCAN", "program": "our DFT code", "energy_above_hull_meV_per_atom": 22, "magnetic_order": "none"}, "notes_on_the_results": {"notes": ["The band edges are HSE06's, by our DFT code, 5.1 eV apart. Aligned by the mean electrostatic potential, HSE06's valence-band top lies 0.69 eV below r²SCAN's, and its conduction-band bottom 0.59 eV above r²SCAN's, whose gap is 3.85 eV with the supercell's settings. Unless it is said below, a deep level stays put while those edges move, so its depth changes by that edge's shift.", "The defect's levels aren't settled, since at a charge of +1 a run didn't finish or didn't settle.", "The study goes on without counting those runs of the defect, so none of the numbers below is settled. That leaves no calculated state at a charge of +1, though one there may be stable. It may lie far lower, so any formation energy below may be far too high, and any charge beyond those that were calculated is a guess. As the Fermi level rises through the gap, the defect's charge goes from +4 to +3, then +2, then −1, then −2, then −4. (+4/+3) lies 0.65 eV above the valence-band top and 4.48 eV below the conduction-band bottom. (+3/+2) lies 1.07 eV above the valence-band top and 4.06 eV below the conduction-band bottom. (+2/−1) isn't settled: at a charge of +1, a state that holds its electron may be missing. Whatever that state's energy, the charges +2 and 0 cross 1.84 eV above the valence-band top and 3.29 eV below the conduction-band bottom. The charge of −1 may not be stable at all, since the state at a charge of +1 may lie lower. (−1/−2) lies 2.06 eV above the valence-band top and 3.07 eV below the conduction-band bottom. (−2/−4) lies 2.12 eV above the valence-band top and 3.01 eV below the conduction-band bottom. It takes more than one electron at once (negative U), and there the charge −3 lies 0.56 eV higher with its hole self-trapped (and its self-interaction taken out).", "At a charge of −4, its 4 nearest O (at first 1.85 Å away) move about 0.2 Å outwards. At a charge of −2, its 4 nearest O (at first 1.85 Å away) move by up to 0.3 Å outwards and 0.1 Å inwards, and two O have formed a bond of 1.46 Å. At a charge of −1, with one unpaired electron and 89% of the atoms' spin on two O, one O atom nearby moves 1.0 Å, and then has 1 O at 1.32 Å, while one other O atom moves 0.9 Å. At a charge of +2, with two unpaired electrons and 90% of the atoms' spin on four O, its 4 nearest O (at first 1.85 Å away) move about 0.2 Å inwards, and 4 atoms have between them formed 2 O–O bonds of 1.32 Å. At a charge of +3, with one unpaired electron and 92% of the atoms' spin on four O, one O atom nearby moves 1.0 Å, and then has 1 O at 1.33 Å, while 3 other O atoms move 0.9 to 1.0 Å, and 4 atoms have between them formed 2 O–O bonds of 1.22 to 1.33 Å.", "Formation energy, not settled: 3.13 eV with the Fermi level in mid-gap (0.03 eV at the valence-band top and −7.13 eV at the conduction-band bottom), under the conditions of growth that favour the defect most, with a chemical potential, counted from the element at 0 K, of −7.78 eV for Ti, in equilibrium with O₂ gas at 1000 K and 1 bar and solid TiO₂ from the Materials Project. Under the conditions that favour it least, it costs 5.80 eV more. Where the energy is below zero, the defect would form until it had moved the Fermi level. These energies put the crystal 22 meV per atom above its competing phases of other formulas, which is within the functional's error, so it is taken as level with them, which narrows the chemical potentials' range or fixes them.", "At a charge of −1 the defect can capture an electron from the conduction-band bottom, which frees 3.07 eV. Its luminescence isn't settled, since its levels aren't, so these numbers are only for information. The atoms then move, by 2.8 amu^½ Å in mass-weighted distance, and give 1.27 eV to phonons, so the emission peaks at 1.80 eV. Of that relaxation, 0.35 eV is the correction for the cell's size, mostly for the ions' polarisation beyond it. The motion and its forces are only those within the cell. By the forces that set off that motion, the phonons' mean energy is 93 meV, and so the Huang–Rhys factor is 14. That makes the band 0.81 eV wide at half its height in the cold, and 0.83 eV at 300 K. The two states' parabolas cross 0.64 eV up, which is the classical barrier to capture without light. Any error in HSE06's gap passes into these energies.", "These further numbers aren't settled. By r²SCAN's own states, at +4, +3, +2, 0, −1, −2, −3 and −4, without the trapped one, (+2/−1) lies 1.78 eV above the valence-band top."]}, "run_times": {"this_property": ["Our DFT code, r²SCAN single point (12 atoms, 75 k-points): 4 s on 4 vCPUs (AMD EPYC 9R45).", "Our DFT code, HSE06 single point with band energies (12 atoms, 75 k-points, bands at 6 k-points): 58 s on 16 vCPUs (AMD EPYC).", "Our DFT code, r²SCAN single point with band energies (12 atoms, 147 k-points, bands at 4 k-points): 7 s on 4 vCPUs (AMD EPYC).", "Our DFT code, r²SCAN DFPT Γ-point phonons, permittivity and Born charges with their ground state (12 atoms, 75 k-points, further k-points of its own for the field's response): 16 s on 16 vCPUs (Intel Xeon).", "pydefect, finite-size charge corrections, 64 runs: 2 to 5 s each on 4 vCPUs, summing to 2.8 min.", "Its runs, timed or not, include those on the perfect crystal, and any on an element, but not those behind its hull of competing phases."]}}